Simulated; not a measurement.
{"formula": "CaGeS2", "space_group": "Pmc2_1", "property": "infrared spectrum", "method": {"name": "r²SCAN, from the harmonic vibrations at Γ and the Born charges", "program": "dft", "known_error": "In our tests of r²SCAN on 200 measured infrared and Raman lines of 41 crystals, half of the frequencies were within 1.6% and nine in ten within 7%, soft ones worst, but no intensity was compared with a measurement."}, "notes": ["By symmetry, the optical modes are 4A2, seen in Raman spectra alone; and 7A1 + 3B1 + 7B2, seen in both Raman and infrared spectra.", "Only a few kinds of bond are examined in naming a mode's motion, so it may also stretch others.", "The lines are at their harmonic, transverse frequencies. Stability away from Γ wasn't calculated. Intensities are areas, averaged over directions and for a mole of the formula as it's written. A relative one has the largest as 100, and is null where symmetry forbids the line. Brackets give the direction of the field that is absorbed. Only the main shares of the kinetic energy are given."], "values": {"infrared_active_lines": 17, "strongest_line_cm-1": 142, "its_intensity_km_per_mol": 1058, "total_intensity_km_per_mol": 2418, "highest_polar_longitudinal_frequency_cm-1": 370, "lines": [{"frequency_cm-1": 42, "symmetry": "A1 (∥ c)", "relative_intensity": 2, "raman_active": true, "kinetic_energy": "Ge 40%, S 37%, Ca 23%"}, {"frequency_cm-1": 65, "symmetry": "A2", "relative_intensity": null, "raman_active": true, "kinetic_energy": "Ge 49%, S 36%"}, {"frequency_cm-1": 94, "symmetry": "A2", "relative_intensity": null, "raman_active": true, "kinetic_energy": "Ca 45%, Ge 37%, S 18%"}, {"frequency_cm-1": 95, "symmetry": "A1 (∥ c)", "relative_intensity": 0, "raman_active": true, "kinetic_energy": "Ca 42%, Ge 30%, S 28%"}, {"frequency_cm-1": 106, "symmetry": "B2 (∥ b)", "relative_intensity": 2, "raman_active": true, "kinetic_energy": "Ca 41%, S 31%, Ge 28%"}, {"frequency_cm-1": 109, "symmetry": "B1 (∥ a)", "relative_intensity": 1, "raman_active": true, "kinetic_energy": "Ge 42%, Ca 39%, S 19%"}, {"frequency_cm-1": 123, "symmetry": "B2 (∥ b)", "relative_intensity": 0, "raman_active": true, "kinetic_energy": "Ge 70%, S 29%"}, {"frequency_cm-1": 142, "symmetry": "B1 (∥ a)", "relative_intensity": 100, "raman_active": true, "kinetic_energy": "S 79%, Ge 16%", "motion": "stretches Ge–S"}, {"frequency_cm-1": 143, "symmetry": "A2", "relative_intensity": null, "raman_active": true, "kinetic_energy": "S 81%", "motion": "stretches Ge–S"}, {"frequency_cm-1": 145, "symmetry": "A1 (∥ c)", "relative_intensity": 25, "raman_active": true, "kinetic_energy": "Ca 73%"}, {"frequency_cm-1": 179, "symmetry": "B2 (∥ b)", "relative_intensity": 0, "raman_active": true, "kinetic_energy": "Ca 83%, S 16%"}, {"frequency_cm-1": 196, "symmetry": "A1 (∥ c)", "relative_intensity": 6, "raman_active": true, "kinetic_energy": "S 77%, Ge 17%"}, {"frequency_cm-1": 214, "symmetry": "B2 (∥ b)", "relative_intensity": 1, "raman_active": true, "kinetic_energy": "S 67%, Ge 18%"}, {"frequency_cm-1": 236, "symmetry": "A1 (∥ c)", "relative_intensity": 2, "raman_active": true, "kinetic_energy": "S 65%, Ge 25%", "motion": "stretches Ge–S"}, {"frequency_cm-1": 241, "symmetry": "B2 (∥ b)", "relative_intensity": 42, "raman_active": true, "kinetic_energy": "S 61%, Ca 30%"}, {"frequency_cm-1": 244, "symmetry": "A2", "relative_intensity": null, "raman_active": true, "kinetic_energy": "S 65%, Ca 34%"}, {"frequency_cm-1": 245, "symmetry": "B1 (∥ a)", "relative_intensity": 15, "raman_active": true, "kinetic_energy": "S 66%, Ca 34%"}, {"frequency_cm-1": 247, "symmetry": "B2 (∥ b)", "relative_intensity": 4, "raman_active": true, "kinetic_energy": "S 85%"}, {"frequency_cm-1": 251, "symmetry": "A1 (∥ c)", "relative_intensity": 6, "raman_active": true, "kinetic_energy": "S 72%, Ca 21%"}, {"frequency_cm-1": 332, "symmetry": "A1 (∥ c)", "relative_intensity": 21, "raman_active": true, "kinetic_energy": "S 72%, Ge 27%", "motion": "stretches Ge–S"}, {"frequency_cm-1": 369, "symmetry": "B2 (∥ b)", "relative_intensity": 0, "raman_active": true, "kinetic_energy": "S 74%, Ge 23%", "motion": "stretches Ge–S"}]}, "structure": {"cell": {"a": 3.929, "b": 3.971, "c": 10.846}, "sites": [["Ca", "2a", 0, 0.1901, 0], ["Ge", "2b", 0.5, 0.3786, 0.2346], ["S", "2a", 0, 0.2402, 0.7252], ["S", "2b", 0.5, 0.3097, 0.4454]], "relaxed_in": "r²SCAN", "starting_structure": "a calculated one from the Open Quantum Materials Database"}, "ground_state": {"method": "r²SCAN", "program": "dft", "energy_above_hull_meV_per_atom": 87, "magnetic_order": "none"}, "notes_on_the_results": {"notes": ["The Born charges, as means over directions and each element's atoms, are 2.64 for Ca, 2.73 for Ge and −2.68 for S. A line's dipole needn't follow from the mean Born charges, since their principal values run from 1.24 to 4.37 for Ge and from −4.90 to −1.70 for S.", "The remaining notes are on the crystal's structure and ground state.", "At its size, the gap in r²SCAN is typically 20 to 40% too narrow, by our tests, and can be under half the real one."]}, "run_times": {"this_property": ["r²SCAN DFPT Γ-point phonons, permittivity and Born charges with their ground state (8 atoms, 128 k-points, 1,000-point k-mesh for the density and further k-points of its own for the field's response): 48 s on 16 vCPUs (AMD EPYC)."]}}